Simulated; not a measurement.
{"formula": "Ba5Ta4O15", "space_group": "P-3m1", "property": "relaxed structure and ground state", "method": {"name": "revPBE+D3", "program": "dft", "in_general": "The crystal is relaxed with density functional theory in a plane-wave PAW code, using revPBE+D3, with spin. That is revPBE, a GGA functional, with the D3(BJ) correction for dispersion forces. DFT starts from a learned potential's guess (PET-MAD or PET-OMat) where that lies near the starting structure, and from the starting structure too where the guess goes far. A few collinear magnetic orders are tried wherever a moment survives, and the relaxation keeps the starting symmetry unless such an order lowers it. All this is at 0 K, for perfectly ordered crystals, without zero-point energy, spin–orbit coupling or a Hubbard U."}, "structure": {"cell": {"a": 5.809, "c": 11.854}, "sites": [["Ba", "1a", 0, 0, 0], ["Ba", "2d", "1/3", "2/3", 0.2121], ["Ba", "2d", "1/3", "2/3", 0.5685], ["Ta", "2c", 0, 0, 0.3147], ["Ta", "2d", "1/3", "2/3", 0.8961], ["O", "3e", 0.5, 0, 0], ["O", "6i", 0.1642, 0.8358, 0.3872], ["O", "6i", 0.1684, 0.8316, 0.8087]], "relaxed_in": "revPBE+D3", "starting_structure": "a measured one from the Crystallography Open Database", "before_relaxation": {"space_group": "P-3m1", "cell": {"a": 5.789, "c": 11.82}, "sites": [["Ba", "1a", 0, 0, 0], ["Ba", "2d", "1/3", "2/3", 0.2128], ["Ba", "2d", "1/3", "2/3", 0.5696], ["Ta", "2c", 0, 0, 0.3141], ["Ta", "2d", "1/3", "2/3", 0.8971], ["O", "3e", 0.5, 0, 0], ["O", "6i", 0.1641, 0.8359, 0.3841], ["O", "6i", 0.1679, 0.8321, 0.8078]]}}, "values": {"volume_Å3_per_atom": 14.43, "density_g_per_cm3": 7.91, "formation_energy_eV_per_atom": -3.005, "band_gap_eV": 3.17, "least_direct_gap_eV": 3.2, "magnetic_order": "none"}, "measured": ["Measured at 298 K: a = 5.789 Å and c = 11.820 Å (Hojamberdiev et al., Dalton Transactions, 2016; COD 7039792). The relaxed volume is 1.0% larger. In the measured cell, the relaxed fractional coordinates put every atom within 0.04 Å of its measured place."], "notes_on_the_results": {"notes": ["Relaxed Ba₅Ta₄O₁₅: space group P-3m1, 24 atoms in the primitive cell, 14.43 Å³ per atom, 7.91 g/cm³", "Neighbours: Ba1 and Ba2 have 12 O at 2.68 to 3.02 Å [BaO₁₂ cuboctahedron]. Ba3 has 12 O (3 at 2.74, 6 at 2.95 and 3 at 3.30 Å) [BaO₁₂ anticuboctahedron]. Ta1 has 6 O (3 at 1.86 and 3 at 2.24 Å) [TaO₆ octahedron, uneven bonds, angles 82 to 100°]. Ta2 has 6 O (3 at 1.96 and 3 at 2.08 Å) [TaO₆ octahedron, angles 88 to 95°]. O1 has 2 Ta at 2.08 Å (180° apart) and 4 Ba (2 at 2.90 and 2 at 3.02 Å). O2 has 1 Ta at 1.86 Å and 4 Ba (1 at 2.68, 1 at 2.74 and 2 at 2.95 Å). O3 has 2 Ta at 1.96 and 2.24 Å (171° apart) and 4 Ba (1 at 2.83, 2 at 2.91 and 1 at 3.30 Å). The shortest Ba–Ta distance is 3.57 Å and Ba–Ba 3.73 Å.", "Formation energy: −3.005 eV per atom, from bcc Ba (space group Im-3m), bcc Ta (space group Im-3m) and O₂ molecules.", "Magnetism: no moments survive from a start with parallel spins.", "Band gap (revPBE+D3): 3.17 eV, indirect, from A to Γ. At their nearest, the two edges' k-points lie 0.27 Å⁻¹ apart. The least direct gap is 3.20 eV, at A."]}, "run_times": {"this_calculation": ["revPBE+D3 single point, 2 runs (24 atoms): 12 s (36 k-points, spin-polarised) and 14 s (196 k-points) on 4 vCPUs (AMD EPYC).", "revPBE+D3 relaxation (24 atoms, 36 k-points, 6 steps): 12 s on 4 vCPUs (AMD EPYC).", "revPBE+D3 single point with band energies (24 atoms, 36 k-points, bands at 46 k-points): 6 s on 16 vCPUs (AMD EPYC).", "revPBE+D3 single point with band energies (24 atoms, 36 k-points, bands at 9 k-points): 7 s on 4 vCPUs (AMD EPYC).", "s-dftd3, D3 dispersion energies at several volumes (24 atoms): 2 s on 4 vCPUs (AMD EPYC).", "Together these used 4.7 vCPU-minutes."]}}